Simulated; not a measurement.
{"material": "amorphous SiO₂/largely crystalline HfO₂ with an oxide layer of 50% Mo and 50% Zr", "family": "dipole layers between amorphous silica and largely crystalline hafnia", "design": {"dopant": "Zr", "codopant": "Mo", "share": 50}, "added_cations_1e14_per_cm2": {"Mo": 3.63, "Zr": 3.63}, "method": "Learned potentials made this structure. NEP89 quenched the two films, and PET-MAD relaxed them, and then, with every mass set to 25 u, melted the middle of the stack at 5000 K, held it at 3200 K for 4.5 ps, cooled it to 1400 K in 9 ps and then to 100 K, and relaxed it. r²SCAN at 500 eV (PAW, Γ point, dipole correction) then relaxed it for up to 12 steps, towards 0.12 eV/Å. Atoms tagged 0 stayed where the potentials put them, and those tagged 2 moved as one body. The undoped stacks' and crystalline oxides' values were calculated beforehand in the DFT code, with the same PAW files. A threshold shift is the vacuum step of a blank, which is the same stack with a layer of HfO₂, less this stack's.", "check_against_measurements": "This method missed its check: for six elements, differences between mean shifts were 0.32 V off, where 0.25 was allowed and predicting no change gives 0.44. That supports a large change's direction, and not its size. The other quantities are unchecked. No measured shift was compared for Mo. No measured shift was compared for Zr.", "limits": "There is no silicon channel, gate metal or fixed charge, and the layer was put at the interface by hand. The potentials have no explicit long-range electrostatics. PET-MAD's energies favour large dipoles more than r²SCAN's do, so it probably exaggerates differences between layers. The slab's free faces can set its gap. The melt's height is fixed by an assumed volume for each oxide, which the added thickness mostly repeats.", "note": "This is one small glass. Its step scatters from glass to glass by 0.6 to 1.2 V, depending on the layer, so only the mean of many is a prediction. A state's shares are as the DFT code divides it among the atoms, and another division would give other shares.", "zero_of_the_shifts": "The blank only adds HfO₂ to HfO₂, which should shift nothing, yet its vacuum step lies 0.26 ± 0.05 V from that of the stack with no layer, for an unknown cause. So the zero of these shifts is unsure by about that much, and those from the blank were mostly more negative than the measured ones. This layer's mean shift is negative from the blank and positive from the stack with no layer, so the calculation doesn't show which way it moves a threshold.", "threshold_shift_of_all_cells_V": {"mean": -0.153, "standard_error": 0.071, "cells": 123, "mean_from_the_stack_with_no_layer": 0.115}, "r2SCAN": {"vacuum_step_hafnia_less_silica_eV": -0.514, "slab_gap_eV": 2.098, "highest_filled_state_shares": {"O": 0.93, "Si": 0.07, "Hf": 0.0, "Mo": 0.0, "Zr": 0.0}, "lowest_empty_state_shares": {"O": 0.39, "Si": 0.01, "Hf": 0.01, "Mo": 0.58, "Zr": 0.01}, "threshold_shift_V": -0.033, "largest_force_left_eV_per_angstrom": 0.486, "dopants": {"Mo": {"effective_coordination_number": 4.16, "oxygen_bond_angstrom": 1.796, "share_of_its_oxygens_on_Si": 0.25, "share_of_its_oxygens_on_Hf": 0.19}, "Zr": {"effective_coordination_number": 5.59, "oxygen_bond_angstrom": 2.11, "share_of_its_oxygens_on_Si": 0.09, "share_of_its_oxygens_on_Hf": 0.64}}, "Si_O_Si_bridges": 44, "oxygens_on_one_Si": 7, "O_O_bonds": 0}, "structure_from_the_learned_potentials": {"cell_angstrom": [10.5, 10.5, 30.0], "elements": "O O Si Si O O O O O Si O O O Si Si Si O O Si O Si O O Si O Si O Si O O O O O O O Si Si O Si O Si Si Si O O O Si Si O Si O O O O Si O O Si O O O O O O Si O O O O O Si O Hf O O O O Hf Hf Hf O O O O O Hf O Hf O Hf O O O O Hf Hf O O Hf O O O Hf Hf Hf O O O O Hf O O Hf O O Hf Hf O O O O O O O O Hf O Hf O O O O Hf O O O Hf Hf O Hf O O Hf O O O O O Mo O O O O O O O O Zr O O O Zr O O Zr Mo O Mo Mo O Zr O", "tags": "0101110001010011111010110011101101100000001000010100000110111011010100112212122211112121211122221212111212221122211211221221111211121221222112121111111111111111111111111111", "positions_angstrom": [[4.548, 9.423, 6.267], [9.882, 3.512, 9.305], [1.286, 8.733, 8.876], [0.572, 2.491, 9.741], [7.664, 0.771, 14.536], [4.048, 1.924, 11.019], [8.358, 1.677, 8.438], [8.595, 7.397, 7.731], [8.01, 4.345, 7.543], [4.686, 5.594, 10.074], [7.079, 8.586, 5.778], [0.081, 1.441, 10.847], [4.397, 6.359, 8.654], [4.321, 5.8, 7.158], [6.229, 7.009, 12.424], [5.197, 0.78, 11.422], [8.79, 8.523, 10.008], [9.102, 4.688, 12.459], [9.759, 5.806, 11.522], [0.946, 1.65, 8.42], [9.36, 7.274, 9.143], [2.76, 8.645, 8.189], [5.962, 1.481, 9.705], [6.634, 1.978, 13.93], [8.089, 6.135, 5.552], [7.242, 4.876, 6.198], [7.254, 8.259, 12.178], [4.584, 2.514, 9.613], [4.924, 9.794, 11.304], [6.336, 0.711, 5.296], [5.778, 6.347, 10.985], [3.333, 5.456, 10.933], [6.229, 2.314, 7.335], [6.982, 5.885, 13.329], [2.347, 3.921, 12.85], [0.662, 1.818, 6.809], [0.393, 9.435, 6.202], [3.767, 2.085, 8.269], [6.037, 2.273, 5.737], [2.039, 2.406, 6.233], [8.977, 3.139, 8.007], [6.831, 1.205, 8.336], [0.397, 10.46, 11.394], [0.237, 0.528, 5.903], [6.647, 10.227, 7.714], [4.456, 2.57, 5.596], [3.451, 2.866, 6.852], [8.748, 8.495, 11.639], [1.895, 8.942, 5.76], [2.088, 4.544, 11.359], [9.952, 2.892, 6.724], [6.951, 3.549, 5.226], [3.434, 4.455, 7.134], [9.718, 8.455, 5.608], [8.378, 7.651, 6.144], [2.959, 3.124, 15.644], [1.833, 3.356, 10.279], [3.227, 8.516, 6.615], [6.135, 0.454, 17.098], [0.818, 5.49, 11.394], [1.333, 0.213, 12.716], [3.613, 6.975, 6.287], [7.458, 3.335, 13.874], [5.089, 4.042, 9.665], [6.135, 9.835, 6.217], [9.047, 5.953, 10.046], [0.512, 7.299, 9.053], [9.663, 7.278, 12.203], [0.296, 9.447, 7.815], [5.799, 5.492, 6.592], [8.116, 4.806, 13.768], [1.188, 9.547, 10.296], [1.535, 0.13, 23.244], [5.37, 8.884, 22.765], [9.202, 7.12, 20.881], [0.166, 0.134, 24.717], [1.263, 5.484, 19.183], [9.372, 1.88, 24.345], [1.534, 7.13, 23.243], [9.372, 8.878, 24.347], [4.968, 7.484, 13.31], [9.261, 1.766, 19.144], [4.0, 0.359, 20.362], [6.513, 7.122, 21.087], [5.415, 7.133, 24.723], [10.367, 8.864, 20.67], [8.226, 0.13, 24.773], [5.136, 5.325, 20.618], [2.647, 1.88, 22.961], [10.382, 5.391, 20.626], [3.948, 3.56, 20.721], [9.253, 3.68, 20.722], [0.167, 7.133, 24.718], [8.226, 3.63, 24.772], [4.119, 8.879, 24.348], [6.783, 7.13, 23.25], [3.748, 5.473, 19.059], [0.119, 5.386, 22.76], [2.386, 10.381, 18.998], [7.895, 1.88, 22.961], [3.428, 0.143, 17.409], [9.184, 0.053, 20.867], [7.903, 3.676, 19.214], [1.534, 3.63, 23.244], [5.083, 8.96, 20.593], [8.226, 7.129, 24.774], [5.415, 0.132, 24.722], [7.895, 5.381, 22.96], [0.772, 0.121, 17.52], [5.223, 1.964, 20.622], [7.897, 8.879, 22.961], [5.415, 3.632, 24.724], [4.119, 5.38, 24.35], [9.093, 5.53, 18.851], [1.256, 7.155, 21.156], [4.12, 1.879, 24.35], [7.802, 0.152, 19.382], [5.406, 2.042, 14.925], [0.12, 8.884, 22.761], [5.369, 5.385, 22.766], [4.03, 7.106, 21.014], [0.166, 3.631, 24.716], [2.974, 3.631, 24.772], [5.782, 6.728, 16.359], [5.833, 9.208, 15.208], [0.052, 1.85, 20.703], [1.266, 3.643, 21.052], [6.784, 0.129, 23.25], [6.478, 0.149, 21.084], [6.603, 5.347, 19.163], [9.034, 8.824, 18.958], [2.974, 0.13, 24.772], [10.321, 1.943, 17.406], [0.119, 1.885, 22.759], [2.648, 8.88, 22.957], [1.436, 1.874, 19.173], [9.371, 5.38, 24.346], [6.783, 3.63, 23.25], [5.368, 1.885, 22.766], [2.5, 3.756, 19.186], [1.236, 0.048, 21.038], [2.974, 7.13, 24.771], [2.595, 7.074, 19.589], [2.647, 5.38, 22.959], [8.752, 3.432, 17.338], [3.339, 7.983, 15.934], [9.511, 9.873, 12.022], [1.152, 5.218, 15.228], [4.826, 7.56, 15.228], [6.505, 3.67, 21.115], [0.876, 3.653, 17.422], [6.235, 1.486, 12.436], [6.7, 1.944, 19.206], [0.236, 1.659, 15.247], [3.898, 5.611, 14.734], [0.528, 9.345, 15.162], [3.994, 2.726, 18.22], [10.115, 8.953, 17.156], [8.668, 0.309, 17.185], [10.434, 7.049, 16.996], [1.137, 8.646, 19.045], [10.003, 5.126, 16.807], [8.229, 8.669, 16.101], [8.888, 5.18, 15.12], [7.721, 7.118, 19.47], [1.21, 0.337, 14.556], [2.852, 0.571, 14.996], [2.595, 4.481, 14.621], [7.239, 10.171, 15.938], [6.561, 8.898, 19.188], [4.268, 1.638, 16.584], [3.671, 8.71, 19.141]]}, "structure_after_r2SCAN": {"cell_angstrom": [10.5, 10.5, 30.0], "elements": "O O Si Si O O O O O Si O O O Si Si Si O O Si O Si O O Si O Si O Si O O O O O O O Si Si O Si O Si Si Si O O O Si Si O Si O O O O Si O O Si O O O O O O Si O O O O O Si O Hf O O O O Hf Hf Hf O O O O O Hf O Hf O Hf O O O O Hf Hf O O Hf O O O Hf Hf Hf O O O O Hf O O Hf O O Hf Hf O O O O O O O O Hf O Hf O O O O Hf O O O Hf Hf O Hf O O Hf O O O O O Mo O O O O O O O O Zr O O O Zr O O Zr Mo O Mo Mo O Zr O", "tags": "0101110001010011111010110011101101100000001000010100000110111011010100112212122211112121211122221212111212221122211211221221111211121221222112121111111111111111111111111111", "positions_angstrom": [[4.548, 9.423, 6.267], [9.878, 3.469, 9.319], [1.286, 8.733, 8.876], [0.566, 2.448, 9.771], [7.567, 0.509, 14.019], [3.864, 1.714, 10.869], [8.358, 1.677, 8.438], [8.595, 7.397, 7.731], [8.01, 4.345, 7.543], [4.642, 5.574, 10.069], [7.079, 8.586, 5.778], [0.1, 1.379, 10.873], [4.397, 6.359, 8.654], [4.321, 5.8, 7.158], [6.21, 6.926, 12.39], [5.021, 0.612, 11.312], [8.748, 8.452, 10.028], [8.957, 4.496, 12.208], [9.713, 5.688, 11.452], [0.946, 1.65, 8.42], [9.366, 7.253, 9.134], [2.76, 8.645, 8.189], [5.935, 1.454, 9.693], [6.533, 1.794, 13.812], [8.089, 6.135, 5.552], [7.242, 4.876, 6.198], [7.219, 8.205, 12.208], [4.549, 2.462, 9.62], [4.893, 9.613, 11.147], [6.336, 0.711, 5.296], [5.782, 6.296, 10.938], [3.268, 5.484, 10.895], [6.229, 2.314, 7.335], [6.961, 5.774, 13.255], [2.515, 3.918, 12.866], [0.662, 1.818, 6.809], [0.393, 9.435, 6.202], [3.767, 2.085, 8.269], [6.037, 2.273, 5.737], [2.039, 2.406, 6.233], [8.977, 3.139, 8.007], [6.831, 1.205, 8.336], [0.432, 10.4, 11.441], [0.237, 0.528, 5.903], [6.647, 10.227, 7.714], [4.456, 2.57, 5.596], [3.451, 2.866, 6.852], [8.725, 8.416, 11.658], [1.895, 8.942, 5.76], [2.09, 4.516, 11.398], [9.952, 2.892, 6.724], [6.951, 3.549, 5.226], [3.434, 4.455, 7.134], [9.718, 8.455, 5.608], [8.378, 7.651, 6.144], [3.104, 2.958, 15.685], [1.813, 3.335, 10.316], [3.227, 8.516, 6.615], [6.378, -0.069, 16.935], [0.782, 5.4, 11.502], [1.402, 0.093, 12.732], [3.613, 6.975, 6.287], [7.302, 3.183, 13.692], [5.016, 3.995, 9.732], [6.135, 9.835, 6.217], [9.084, 5.885, 9.954], [0.512, 7.299, 9.053], [9.561, 7.129, 12.181], [0.296, 9.447, 7.815], [5.799, 5.492, 6.592], [8.044, 4.605, 13.557], [1.199, 9.523, 10.294], [0.797, -0.169, 22.779], [4.632, 8.585, 22.3], [8.456, 6.876, 20.306], [-0.571, -0.165, 24.252], [0.491, 5.18, 18.72], [8.634, 1.581, 23.879], [0.797, 6.831, 22.778], [8.634, 8.579, 23.882], [4.911, 7.271, 13.283], [8.53, 1.312, 18.563], [3.302, -0.014, 20.16], [5.794, 6.77, 20.57], [4.677, 6.834, 24.258], [9.642, 8.619, 20.178], [7.489, -0.169, 24.308], [4.472, 5.013, 20.176], [1.909, 1.581, 22.495], [9.604, 5.138, 20.174], [3.221, 3.344, 20.468], [8.536, 3.357, 20.137], [-0.57, 6.834, 24.252], [7.489, 3.332, 24.306], [3.382, 8.58, 23.883], [6.046, 6.831, 22.784], [3.018, 5.118, 18.627], [-0.618, 5.087, 22.295], [1.972, 10.179, 18.605], [7.157, 1.581, 22.496], [3.547, -0.279, 17.35], [8.459, -0.244, 20.468], [7.278, 3.362, 18.597], [0.797, 3.331, 22.778], [4.387, 8.617, 20.205], [7.488, 6.83, 24.309], [4.678, -0.167, 24.257], [7.158, 5.082, 22.495], [0.82, -0.059, 16.84], [4.456, 1.73, 20.13], [7.16, 8.58, 22.496], [4.678, 3.333, 24.258], [3.381, 5.08, 23.884], [8.424, 5.281, 18.319], [0.504, 6.862, 20.66], [3.382, 1.58, 23.885], [7.024, -0.168, 18.94], [5.541, 1.761, 15.055], [-0.617, 8.585, 22.296], [4.631, 5.086, 22.301], [3.286, 6.751, 20.59], [-0.571, 3.332, 24.25], [2.237, 3.332, 24.306], [5.827, 6.926, 16.536], [5.597, 9.111, 14.908], [-0.766, 1.471, 20.247], [0.516, 3.35, 20.6], [6.046, -0.17, 22.785], [5.781, -0.074, 20.598], [5.93, 4.978, 18.664], [8.389, 8.662, 18.364], [2.237, -0.169, 24.307], [9.955, 1.663, 16.985], [-0.618, 1.586, 22.293], [1.91, 8.581, 22.492], [0.648, 1.519, 18.776], [8.633, 5.081, 23.88], [6.046, 3.332, 22.784], [4.631, 1.586, 22.3], [1.783, 3.427, 18.914], [0.518, -0.234, 20.614], [2.236, 6.831, 24.305], [1.892, 6.753, 19.16], [1.909, 5.081, 22.494], [8.471, 3.165, 16.922], [3.257, 7.805, 15.768], [9.545, 9.763, 12.023], [1.341, 5.107, 15.242], [4.79, 7.399, 15.205], [5.796, 3.329, 20.638], [0.62, 3.332, 17.033], [5.855, 1.45, 12.392], [5.883, 1.726, 18.558], [0.192, 1.53, 14.91], [4.132, 5.419, 14.894], [0.458, 9.034, 14.81], [3.274, 2.121, 18.293], [9.932, 8.723, 16.704], [8.835, 0.055, 16.25], [10.224, 6.829, 16.669], [0.513, 8.561, 18.601], [9.815, 4.894, 16.626], [8.111, 8.342, 15.448], [8.927, 4.935, 14.842], [6.972, 6.828, 18.843], [1.226, 0.124, 14.598], [2.895, 0.419, 15.03], [2.767, 4.339, 14.68], [7.23, 9.863, 15.429], [5.853, 8.586, 18.827], [4.268, 1.274, 16.604], [2.973, 8.368, 18.775]]}, "run_times": ["melt and quench of 2 cells with the learned potential PET-MAD, 64 runs (172 atoms): 2,144 to 6,633 s each on 4 vCPUs (AMD EPYC, Intel Xeon).", "r²SCAN relaxation, 127 runs (172 atoms): 118 to 975 s each on 16 vCPUs (AMD EPYC, Intel Xeon).", "HSE06 single point, 4 runs (172 atoms): 532 to 841 s each on 16 vCPUs (AMD EPYC)."]}